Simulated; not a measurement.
{"title": "SF₄ breaking its S–F bond, on bare hexagonal La₂O₃(0001)", "sort": "an etchant's dissociation", "process": "chemical etching, by neutral molecules or atoms in a vacuum, with no ions, light or solvent", "equation": "the surface + SF₄(g) → F (on 3 La) + SF₃ (on 2 La and 1 O), with the surface's La58–O85 formed", "notation": "A star marks an atom that is bound to the rest of the solid, a dot a dangling bond, and (g) one molecule or atom in the gas.", "surface": "bare hexagonal La₂O₃(0001).", "molecules": ["SF₄, sulfur tetrafluoride"], "series": [{"series": "A molecule breaks one of its bonds on a bare surface (the surface: bare hexagonal La₂O₃(0001))", "what_changes": "the etchant", "here": "SF₄"}, {"series": "A molecule breaks one of its bonds on a bare surface (the etchant: SF₄)", "what_changes": "the surface and its site", "here": "bare hexagonal La₂O₃(0001)"}], "method": {"slab": "The slab was cut from the bulk crystal, with 2 layers of five planes, of which the lowest is held. Its back is bare and relaxed. For this record DFT relaxed all but the 45 held atoms of the slab's 90 (La₃₆O₅₄), in a periodic cell of 11.79 by 11.79 Å at 120° (1.20 nm²) that is 27.5 Å high. The cell's sides and the held atoms' places were set beforehand, with our DFT code, another plane-wave PAW code.", "dft": "Plane-wave PAW DFT in VASP 6.6.1, with a cutoff of 500 eV, the Γ point alone, Gaussian smearing of 0.01 eV and a dipole correction. Each gas is one molecule in a box, at the same cutoff. The PAW datasets are VASP's F_GW_new, La_GW, O_GW_new and S_h, whose projectors are applied in real space on slabs. Structures were converged on r²SCAN+rVV10's own forces, to 0.03 eV/Å unless a doubt says otherwise, by our optimiser, in which a learned potential only chooses the next point. Each energy is then a single point from a fresh start, with its total moment held at a whole number. Where a closed shell on a slab had orbitals that polarise easily, or a narrow gap, a start with opposed moments was tried too, and a triplet if that won, if the gap was narrow or, in r²SCAN+rVV10, if one atom had filled and empty levels close together. A molecule with a small gap was tried at other total moments. Other methods began from r²SCAN+rVV10's moments, and on a slab kept an open shell's total. The lowest state is given, and that search can miss a lower one. The values in HSE06-D3(BJ), rev-vdW-DF2 and RPBE are such single points on r²SCAN+rVV10's structures, and not those methods' own minima or saddles. RPBE has no dispersion term, so can put a state that dispersion binds, as it does a large adsorbed molecule, far too high. Short launches in RPBE start each run, seed its spins, and print the charges of r²SCAN+rVV10's orbitals, which they then hold still. Their energies and forces, of which VASP can warn, aren't used. HSE06's exact exchange is on VASP's coarser grid (PRECFOCK = Fast), which by an estimate puts about 1% of such cases off by 0.02 to 0.05 eV, or over 10% of a small value.", "search": "Paths were searched with the potential PET-MAD (PET-MAD-S 1.6, learned from r²SCAN without spin), with D3(BJ) added. From 2 choices of reacting atoms it relaxed 80 poses with the bonds half made, tried to climb from 16 of them to saddles, and drove the bonds from 10 other starts, and found 8 paths, repeats included. 3 of the lowest paths were then tried in DFT. The record gives one that runs downhill from the gas if there is one, and otherwise the lowest, preferring those without side reactions. A lower path, or another reaction altogether, may exist. Any barrier between the gas and the path's start wasn't searched for in DFT. Beside those counts, a second search from 40 new starts, with another learned potential, offered DFT two further paths. The lowest product was also sought by a second search, from new starts.", "zero_point_terms": "They are harmonic, from the vibrations of 14 atoms at and around the reacting bonds, with all the others held. DFT's are from central differences of 0.03 Å, which soften the turning of an X–H, so that a free H₂'s or HF's reads up to about 200i cm⁻¹. "}, "known_errors": ["This sort of step hasn't been checked against measurements. Where 17 saddles from the same search were set against experiments, mostly for small molecules on silicon and metals, r²SCAN+rVV10's energy from the gas was off by 0.38 eV on average (70% of their mean size), and too low in 16. These checks, and any counts of repeated searches, are from calculations in our DFT code, another code. The quickest 26 of 28 steps that were searched afresh in both codes had the same sort of outcome, though in one a search found only a part of the path. Their r²SCAN+rVV10 barriers and other energies differed by a mean 0.018 eV (under 2%), and by at most 0.05 eV but for two reaction energies (0.13 and 0.28 eV), whose searches probably found different products. The other 2 weren't compared.", "In a random 44 steps with a whole barrier, a harder search from another seed moved that by a mean 0.04 eV (3%), and lowered no highest saddle by over 0.05 eV, but in two it found only a barrier 0.3 or 0.5 eV (5 or 48%) higher. Of eight with a partial or stray path, it lowered one by 1.05 eV (75% of those barriers' mean). Of 11 with no barrier, it gave a saddle in one. ", "Energies are electronic ones, extrapolated to no smearing, with no zero-point, thermal or entropy terms and no spin–orbit coupling. They hold for this slab and coverage, and the slab's size wasn't varied for this case."], "doubts": ["Some of these results are doubtful; see the notes after them."], "reacting_bonds": {"mechanism_searched": "One S–F bond parts. The halves were drawn towards open atoms of the surface, but are free to end anywhere, or to part further.", "site_and_mechanism": "with F drawn to La and S to O", "bonds_to_break": ["F94–S91"], "pairs_that_the_search_drew_together": ["La73–F94", "O82–S91"]}, "outcome": "No barrier was found along this path. DFT followed it downhill to the reacted state. It starts 1.50 eV below the reactants apart, with the gas's nearest atom 1.7 Å from one of the surface's. That took a rough scan of the bonds' lengths out of a shallow minimum, which rose by no more than 0.03 eV. The lowest product found with no other bond of the gas parted is another form of F (on 3 La) + SF₃ (on 2 La and 1 O).", "values": [{"quantity": "barrier from the path's start to its end, for a later part of the step", "definition": "No saddle was found, in r²SCAN+rVV10. The other methods didn't test that.", "eV": {"r²SCAN+rVV10": 0.0}}, {"quantity": "adsorption energy, as an adduct", "definition": "The energy of the path's start less that of the reactants apart. It's negative where the gas binds, and includes the adduct's new bond (O82–S91 at 1.70 Å). Only places near the reacting sites were searched.", "eV": {"r²SCAN+rVV10": -1.5, "HSE06-D3(BJ)": -1.44, "rev-vdW-DF2": -1.35, "RPBE": -0.41}, "agreement": "The slab's 3 methods with dispersion agree on the sign, and span 0.15 eV, or 10% of r²SCAN+rVV10's value. RPBE, without dispersion, has the same sign as r²SCAN+rVV10.", "zero_point_term_to_add_eV": {"r²SCAN+rVV10": 0.01}}, {"quantity": "reaction energy", "definition": "The energy of the path's end less that of the reactants apart. It's negative where the step releases energy. The product is the minimum in which this path ends, and may not be the lowest.", "eV": {"r²SCAN+rVV10": -1.87, "HSE06-D3(BJ)": -1.89, "rev-vdW-DF2": -1.64, "RPBE": -0.83}, "agreement": "The slab's 3 methods with dispersion agree on the sign, and span 0.25 eV, or 13% of r²SCAN+rVV10's value. RPBE, without dispersion, has the same sign as r²SCAN+rVV10.", "zero_point_term_to_add_eV": {"r²SCAN+rVV10": 0.03}}, {"quantity": "reaction energy to the lowest product found", "definition": "The energy of the same bond's splitting, to the lowest product of a separate search over sites and conformers, which a learned potential proposed and DFT relaxed. No path to that product was calculated. This case's series take this value. Its route or site: with F drawn to La and S to O. In it La73 is bonded to O84, O85, F92, O67, O64 and O82; O82 is bonded to S91, La79, La74 and La73; S91 is bonded to O82, F93, F95, F94, La79 and La74; F92 is bonded to La73, La76 and La75. The lowest product also has La58–O85 formed, which its energy includes.", "eV": {"r²SCAN+rVV10": -2.97, "HSE06-D3(BJ)": -3.04, "rev-vdW-DF2": -2.66, "RPBE": -1.81}, "agreement": "The slab's 3 methods with dispersion agree on the sign, and span 0.38 eV, or 13% of r²SCAN+rVV10's value. RPBE, without dispersion, has the same sign as r²SCAN+rVV10."}], "states": {"about": "All of these are r²SCAN+rVV10's, unless a key names another method. An atom's number is its place in the cell, and a bonded neighbour is any atom within about 1.3 times the sum of the covalent radii, which at a saddle can be a mere contact. Energies count from the surface before the step, with any arriving gas far away. A slab's gap and edges are those of the whole thin slab at its k-points, surface states and underside included, so they aren't the material's own. Where a molecule has no bound empty level, its LUMO is a state of its box. The dipole is the whole cell's, and is positive where its positive end is on top. Bader's charges are from VASP's smooth valence density, in basins that critic2 found, and in tests lay up to 0.23 e from those of our DFT code (about 6% of Si's, and 10% of H's). ", "in_order": [{"state": "the surface before the step", "is": "a minimum", "bonded_neighbours_Å": {"La73": "O84 2.35, O82 2.35, O85 2.35, O64 2.72, O68 2.72, O67 2.72", "O82": "La73 2.35, La79 2.35, La74 2.35"}, "bader_charges_e": {"La73": 2.08, "O82": -1.37}, "gap_eV": {"r²SCAN+rVV10": 4.46, "HSE06-D3(BJ)": 5.38}, "band_edges_from_the_vacuum_eV": {"r²SCAN+rVV10": {"highest_filled": -5.8, "lowest_empty": -1.34}, "HSE06-D3(BJ)": {"highest_filled": -6.45, "lowest_empty": -1.07}}, "dipole_e_Å": 0.01}, {"state": "the arriving gas", "is": "a molecule of SF₄", "lengths_Å": {"F94–S91": 1.67}, "bonded_neighbours_Å": {"S91": "F92 1.56, F93 1.56, F94 1.67, F95 1.67", "F94": "S91 1.67"}, "bader_charges_e": {"S91": 2.6, "F94": -0.65}, "homo_lumo_gap_eV": {"r²SCAN+rVV10": 5.7, "HSE06-D3(BJ)": 7.05}}, {"state": "the path's start", "is": "a minimum", "energy_eV": -1.5, "lengths_Å": {"F94–S91": 1.82, "La73–F94": 2.61, "O82–S91": 1.7}, "bonded_neighbours_Å": {"La73": "O85 2.30, O84 2.31, O82 2.49, O67 2.61, O68 2.72, O64 2.77, F94 2.61, S91 3.35", "O82": "S91 1.70, La79 2.48, La73 2.49, La74 2.55", "S91": "F92 1.68, F93 1.69, F95 1.80, F94 1.82, O82 1.70, La73 3.35, La79 3.37", "F94": "S91 1.82, La73 2.61"}, "bader_charges_e": {"La73": 2.11, "O82": -1.25, "S91": 2.19, "F94": -0.66, "sum over the atoms from the gas": -0.39}, "gap_eV": {"r²SCAN+rVV10": 4.28, "HSE06-D3(BJ)": 5.35}, "dipole_e_Å": -0.81, "other_bonds_since_the_reactants": "La73–S91, La74–F92, La79–S91 and La79–F95 formed"}, {"state": "the path's end", "is": "a minimum", "energy_eV": -1.87, "lengths_Å": {"F94–S91": 2.8, "La73–F94": 2.47, "O82–S91": 1.59}, "bonded_neighbours_Å": {"La73": "O84 2.33, O85 2.34, O64 2.52, O82 2.67, O68 2.81, O67 2.82, F94 2.47", "O82": "S91 1.59, La79 2.50, La73 2.67, La74 2.70", "S91": "O82 1.59, F95 1.62, F92 1.64, F93 1.73", "F94": "La73 2.47, La77 2.50, La74 2.96"}, "bader_charges_e": {"La73": 2.12, "O82": -1.32, "S91": 2.42, "F94": -0.81, "sum over the atoms from the gas": -0.34}, "gap_eV": {"r²SCAN+rVV10": 3.39, "HSE06-D3(BJ)": 4.52}, "dipole_e_Å": -0.57, "other_bonds_since_the_reactants": "La58–O85, La74–F92, La74–F94, La77–F94 and La79–F95 formed"}]}, "structures": {"about": "Positions in Å of the reacting groups and the atoms that hold them, with the vacuum along +z. The minima and saddles are r²SCAN+rVV10's. The slab is periodic in its plane, so two bonded atoms may be printed a cell apart.", "the path's start": "O64 0.01 0.02 14.17; O67 3.91 -0.05 14.17; O68 1.84 3.37 14.20; La73 2.09 1.09 15.66; La74 0.00 4.60 15.68; La77 3.95 4.57 15.68; La79 -2.11 1.10 15.67; O82 -0.01 2.17 16.44; O84 1.98 -1.14 16.26; O85 4.01 2.28 16.07; S91 0.01 1.99 18.13; F92 -0.01 3.67 18.16; F93 0.03 2.21 19.81; F94 1.82 2.16 18.03; F95 -1.78 2.11 18.08", "the path's end": "O64 0.07 0.25 14.31; O67 3.87 -0.29 14.12; O68 1.63 3.51 14.22; La73 1.99 1.14 15.67; La74 0.04 4.62 15.76; La77 3.80 4.57 15.80; La79 -2.09 1.08 15.60; O82 -0.19 2.14 16.83; O84 1.95 -1.08 16.36; O85 4.04 2.24 15.37; S91 -0.06 2.19 18.41; F92 -0.34 3.80 18.37; F93 -0.17 2.43 20.12; F94 2.23 3.14 17.11; F95 -1.58 1.66 18.56"}, "notes_on_the_results": {"doubts": ["The path starts from an adduct, with O82–S91 formed already. No saddle was located for that, and any adsorption energy may be an adduct's."]}, "run_times": ["search for the step's paths with the learned potential PET-MAD and D3(BJ) (95 atoms): 1,237 s on 16 vCPUs (AMD EPYC).", "starts for a second search with the learned potential PET-MAD and D3(BJ) (95 atoms): 237 s on 8 vCPUs (AMD EPYC).", "searches for saddles and their ends with a learned potential, and not DFT (95 atoms): 41 s on one shared H100.", "single points on a second search's paths with the learned potential PET-MAD and D3(BJ) (95 atoms): 91 s on 4 vCPUs (Intel Xeon).", "r²SCAN+rVV10 relaxation in VASP, with the learned potential PET-MAD choosing the steps, 5 runs (90 to 95 atoms): 772 to 5,967 s each on 32 vCPUs (AMD EPYC, Intel Xeon).", "r²SCAN+rVV10 single point in VASP, after a rough start in RPBE, 6 runs (90 to 95 atoms): 560 to 1,133 s each on 32 vCPUs (AMD EPYC, Intel Xeon).", "r²SCAN+rVV10 relaxation of a molecule in VASP, with the learned potential PET-MAD choosing the steps (5 atoms): 310 s on 8 vCPUs (AMD EPYC).", "r²SCAN+rVV10 single point of a molecule in VASP, after a rough start in RPBE (5 atoms): 101 s on 8 vCPUs (AMD EPYC).", "r²SCAN+rVV10 search for saddles and their ends in VASP, with the learned potential PET-MAD choosing the steps (95 atoms): 65,988 s on 32 vCPUs (AMD EPYC).", "search for the lowest product with the learned potential PET-MAD and D3(BJ) (95 atoms): 548 s on 16 vCPUs (AMD EPYC).", "first guesses at the step's saddles with the learned potential PET-MAD and D3(BJ) (95 atoms): 341 s on 16 vCPUs (AMD EPYC).", "relaxations with a learned potential, and not DFT (95 atoms): 75 s on one shared H100.", "checks of the proposed structures with the learned potential PET-MAD and D3(BJ) (95 atoms): 25 s on 8 vCPUs (Intel Xeon).", "rev-vdW-DF2 single point in VASP, after a rough start in RPBE, 4 runs (90 to 95 atoms): 650 to 740 s each on 16 vCPUs (AMD EPYC, Intel Xeon).", "RPBE single point in VASP, after a rough start in RPBE, 4 runs (90 to 95 atoms): 525 to 967 s each on 16 vCPUs (AMD EPYC, Intel Xeon).", "HSE06-D3(BJ) single point in VASP, after a rough start in RPBE, 4 runs (90 to 95 atoms): 943 to 1,850 s each on 32 vCPUs (AMD EPYC, Intel Xeon).", "rev-vdW-DF2 single point of a molecule in VASP, after a rough start in RPBE (5 atoms): 42 s on 8 vCPUs (AMD EPYC).", "RPBE single point of a molecule in VASP, after a rough start in RPBE (5 atoms): 24 s on 8 vCPUs (AMD EPYC).", "HSE06-D3(BJ) single point of a molecule in VASP, after a rough start in RPBE (5 atoms): 31 s on 8 vCPUs (AMD EPYC).", "r²SCAN+rVV10 force constants by finite differences in VASP, 3 runs (90 to 95 atoms): 11,502 to 23,519 s each on 32 vCPUs (AMD EPYC, Intel Xeon).", "r²SCAN+rVV10 force constants by finite differences in VASP (5 atoms): 965 s on 8 vCPUs (Intel Xeon)."]}